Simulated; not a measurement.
{"formula": "La2AgIn3", "space_group": "Pmm2", "property": "magnetic ground state among collinear orders", "method": {"name": "r²SCAN", "program": "dft", "known_error": "On metals with no moment on V to Ni or in an f shell in our tests, it told rightly whether a magnet has a net moment or is an antiferromagnet in 4 of 7, gave moments to 7 of 18 that have no magnetic order, and made weak magnets' moments several times too large. Its competing phases and elements may have used any of our builds. Put on one zero, their energies agreed within 0.13 meV per atom in nine of ten, but about one magnetic run in fifty ended in another state."}, "notes": ["The moments are spins alone, and a site's is that within a sphere whose radius is about 0.4 of its atom's shortest bond.", "A label such as La1 counts that element's sites, in the structure's order."], "caution": "Some of these results are doubtful; see the notes after them.", "structure": {"cell": {"a": 3.906, "b": 4.948, "c": 8.568}, "sites": [["La", "1a", 0, 0, 0], ["La", "1b", 0, 0.5, 0.4958], ["Ag", "1c", 0.5, 0, 0.3271], ["In", "1c", 0.5, 0, 0.6552], ["In", "1d", 0.5, 0.5, 0.1725], ["In", "1d", 0.5, 0.5, 0.8335]], "relaxed_in": "r²SCAN", "starting_structure": "a calculated one from the Alexandria database"}, "values": {"magnetic_order": "ferromagnetic", "kind_of_order_is_decided_in_this_method": false, "net_moment_μB_per_formula_unit": 0.43, "magnetisation_T": 0.03, "site_moments_μB": {"La1": 0.07, "La2": 0.11}, "spin_polarisation_at_fermi_level_percent": -9, "list_of_orders": [{"order": "parallel spins", "energy_meV_per_magnetic_atom": 0}, {"order": "no moments", "energy_meV_per_magnetic_atom": 3.9}]}, "ground_state": {"method": "r²SCAN", "program": "dft", "energy_above_hull_meV_per_atom": 26}, "notes_on_the_results": {"notes": ["By their coarse meshes of k-points, the list's energies can be several meV off.", "The polarisation is averaged over about 0.1 eV, and is negative since it favours the minority spin.", "The crystal lies 26 meV per atom above another structure of this formula, one from our own calculations in space group P3m1.", "The magnetic order is undecided, since a rougher run with opposed spins, which are slight within the atomic spheres, ended near or below parallel spins and wasn't followed up. The values are for the lowest of the other states. DFT often gives a metal weak moments that the real one lacks, so this one's may not be real.", "No state is clearly lower than this one, of those found from seven collinear starts. The list's distances and energies, per La, are from rougher runs with fewer k-points, on the structure relaxed from parallel spins. With the full k-points, and relaxed only where that promised a gain, the best other state lies 4.5 meV per La higher. One rougher run, whose opposed spins are slight within the atomic spheres, ended 1.2 meV per La above parallel spins, and isn't counted among the other states. So parallel spins may lead by less or not at all."]}}